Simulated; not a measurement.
{"formula": "AlP", "space_group": "F-43m", "property": "relaxed structure and ground state", "method": {"name": "BEEF-vdW", "program": "VASP 6.6.1", "in_general": "The crystal is relaxed with density functional theory in VASP, a plane-wave PAW code, using BEEF-vdW, a nonlocal van der Waals functional that was trained on molecules, solids and surfaces, with spin. DFT starts from a learned potential's guess (PET-MAD or PET-OMat) where that lies near the starting structure, and from the starting structure too where the guess goes far. A few collinear magnetic orders are tried wherever a moment survives, and the relaxation keeps the starting symmetry unless such an order lowers it. All this is at 0 K, for perfectly ordered crystals, without zero-point energy, spin–orbit coupling or a Hubbard U. VASP gives the energies, forces and stresses, and our own optimiser moves the atoms and the cell, with the stress corrected for the finite cutoff."}, "values": {"volume_Å3_per_atom": 20.86, "density_g_per_cm3": 2.31, "formation_energy_eV_per_atom": -0.668, "band_gap_eV": 1.87, "least_direct_gap_eV": 3.31, "magnetic_order": "none"}, "structure": {"cell": {"a": 5.505}, "sites": [["Al", "4a", 0, 0, 0], ["P", "4c", 0.25, 0.25, 0.25]], "relaxed_in": "BEEF-vdW", "starting_structure": "a measured one from the Crystallography Open Database", "before_relaxation": {"space_group": "F-43m", "cell": {"a": 5.451}, "sites": [["Al", "4a", 0, 0, 0], ["P", "4c", 0.25, 0.25, 0.25]]}}, "measured": ["Measured at an unlisted temperature: a = 5.451 Å (Wyckoff, Crystal Structures, volume 1, 1963; COD 9008831). That cell is probably in the old kX units, and so may be 0.2% too short. The relaxed volume is 3.0% larger."], "notes_on_the_results": {"notes": ["Relaxed AlP: space group F-43m, 2 atoms in the primitive cell, 20.86 Å³ per atom, 2.31 g/cm³", "Neighbours: Al has 4 P at 2.38 Å [AlP₄ tetrahedron]. P has 4 Al at 2.38 Å. The shortest Al–Al distance is 3.89 Å.", "Formation energy: −0.668 eV per atom, from fcc Al (space group Fm-3m) and black P (space group Cmce; measured enthalpies start from red P or else from white P, which lies higher).", "Magnetism: no moments survive from a start with parallel spins.", "Band gap (BEEF-vdW): 1.87 eV, indirect, from Γ to X. The least direct gap is 3.31 eV, at Γ."]}, "run_times": {"this_calculation": ["The learned potential PET-MAD, first guess at the structure, which DFT may not use (2 atoms): 13 s on 4 vCPUs (AMD EPYC).", "VASP, BEEF-vdW single point, 2 runs (2 atoms): 7 s (8×8×8 k-mesh) and 13 s (5×5×5 k-mesh, spin-polarised, light settings) on 16 vCPUs (AMD EPYC).", "The learned potential PET-OMat, finite-difference Hessian to precondition DFT's relaxation (2 atoms): 10 s on 4 vCPUs (AMD EPYC).", "VASP, BEEF-vdW relaxation (2 atoms, 5×5×5 k-mesh, 3 steps): 16 s on 16 vCPUs (AMD EPYC).", "VASP, BEEF-vdW single point with band energies (2 atoms, 6×6×6 k-mesh, bands at 109 k-points): 19 s on 16 vCPUs (AMD EPYC).", "Together these used 16 vCPU-minutes."]}}